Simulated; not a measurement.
{"material": "Au₅Sn on diamond(001)", "family": "contacts to diamond", "design": {"semiconductor": "diamond", "face": "(001)", "contact": "Au5Sn", "termination": null}, "name": "Au₅Sn on diamond(001)", "semiconductor": "diamond", "semiconductor_face": "(001)", "contact": "Au5Sn", "contact_structure": "relaxed from COD 1510571", "contact_space_group": "R32", "spin": "none, so any magnetic order is left out", "terminating_element": null, "segregated_element": null, "method": "Periodic cells of alternating semiconductor and contact, each with two interfaces and its own orientation of the contact, which takes the strain. The learned potential PET-MAD chose each cell's endings and arrangement. Our DFT code then relaxed all but the semiconductor's middle in r²SCAN (PAW, 480 eV). A barrier joins r²SCAN's Fermi level to the bulk's HSE06 band edges through the electrostatic potential in that middle, with spin–orbit coupling in the valence edge. It and the interface energy are means of the cell's two interfaces. The interface energy is against the bulk semiconductor and the strained contact, whose strain energy is the learned potential's, at the chemical potentials given, which are in the middle of any range that is left free, and against the pure element for any added atoms. That with no reservoir has each cell at the potentials that favour it least, of those that the two crystals allow. A relaxation has settled once its forces are under 0.12 eV/Å and the next step promises under 0.03 eV, or once they are under 0.35 eV/Å and two steps have gained under 0.03 eV.", "check_against_measurements": {"summary": "This method failed its comparison with measurements on such contacts. Against published hole barriers of 38 contacts on bare or terminated diamond, it was 0.62 eV off (root mean square), and 0.31 eV too high on average. The difference between two contacts or terminations was 0.66 eV off, which ties with the 0.67 eV of predicting none. Compounds and interface energies are unchecked. That comparison came before terminated faces were made to keep their order, and a rerun of most of those cases was no better. The calculated gap is 5.30 eV, against a measured 5.47 (as quoted by Baumann and Nemanich, Journal of Applied Physics 83, 2072, 1998). So these values are this method's, and aren't known to be a real contact's.", "properties": {}}, "notes": ["with one cell, the barrier is that of the arrangement found, and another search could give a different one", "every interface is clean and at 0 K; the search lets the outer 3 to 4 Å of each crystal mix, which for a reactive metal can take up most or all of the contact, as that may be only 11 Å thick", "the search is short and can miss the lowest arrangement, and the barriers have no image lowering or band bending", "the k-mesh is shifted to leave out the zone's centre, so states at a band's very edge aren't sampled; a negative barrier means that the Fermi level lies in the band, and its size is rough", "VASP supplied the band edges' small steps from the k-mesh to the true extrema, and the spin–orbit shift"], "electron_barrier_eV": 4.64, "hole_barrier_eV": 0.66, "hse06_band_gap_eV": 5.3, "interface_energy_J_per_m2": 3.83, "interface_energy_with_no_reservoir_J_per_m2": 3.86, "values_are": "means over the cells", "cells_without_a_result": 0, "barrier_standard_error_eV": 0.14, "barrier_standard_error_is": "from the 0.14 eV by which such a contact's cells usually scatter", "chemical_potentials_against_the_elements_eV": {"C": 0.0, "Au": -0.02, "Sn": -0.09}, "cells": [{"contact_face": "(10-11)", "contact_strains_percent": [-0.7, -1.8], "area_angstrom2": 25.4, "formula": "C88Au15Sn4", "electron_barrier_eV": 4.64, "hole_barrier_eV": 0.66, "interface_energy_J_per_m2": 3.83, "k_mesh": [6, 6, 1], "largest_force_eV_per_angstrom": 0.272, "relaxation_settled": true, "thickest_mixed_layer_angstrom": 0.0, "contact_atoms": 19, "contact_atoms_over_3.6_angstrom_from_the_semiconductors": 13, "structure_from_the_learned_potential": {"lattice_angstrom": [[-5.035, 0.0, 0.0], [-2.518, -5.035, 0.0], [-1.254, 2.2, 34.659]], "species": ["Au", "Au", "Au", "Au", "Sn", "C", "C", "C", "C", "C", "C", "C", "C", "C", "C", "C", "C", "C", "C", "C", "C", "C", "C", "C", "C", "C", "C", "C", "C", "C", "C", "C", "C", "C", "C", "C", "C", "C", "C", "C", "C", "C", "C", "C", "C", "C", "C", "C", "C", "C", "C", "C", "C", "C", "C", "C", "C", "C", "C", "C", "C", "C", "C", "C", "C", "C", "C", "C", "C", "C", "C", "C", "C", "C", "C", "C", "C", "C", "C", "C", "C", "C", "C", "C", "C", "C", "C", "C", "C", "C", "C", "C", "C", "Sn", "Au", "Au", "Au", "Au", "Au", "Sn", "Au", "Au", "Au", "Au", "Au", "Sn", "Au"], "cartesian_positions_angstrom": [[-4.138, -1.255, -14.163], [-2.426, -3.582, -13.629], [-5.016, -3.579, -11.908], [-2.644, -1.396, -11.844], [-0.052, 0.017, -11.355], [-5.039, -3.26, -9.764], [-2.515, -1.77, -9.744], [-2.519, -3.377, -9.691], [-5.039, -1.666, -9.684], [-6.287, -3.68, -8.927], [-3.79, -3.674, -8.923], [-1.27, -1.358, -8.919], [-3.768, -1.353, -8.921], [-3.761, 0.001, -8.11], [-1.274, 0.0, -8.113], [-1.259, -2.522, -7.916], [-3.779, -2.517, -7.918], [-0.002, 0.003, -7.188], [-2.516, 0.002, -7.18], [-2.522, -2.517, -7.069], [-5.035, -2.517, -7.067], [-2.518, -3.791, -6.234], [-5.035, -1.24, -6.235], [-5.035, -3.793, -6.228], [-2.519, -1.239, -6.232], [-3.776, -3.791, -5.344], [-6.295, -3.79, -5.342], [-1.26, -1.242, -5.346], [-3.776, -1.242, -5.344], [-3.776, -2.517, -4.457], [-6.294, -2.514, -4.456], [-3.777, -5.034, -4.446], [-3.776, 0.001, -4.444], [-2.518, -5.036, -3.561], [-5.036, -5.036, -3.561], [-5.036, -2.518, -3.561], [-2.518, -2.518, -3.561], [-2.518, -3.777, -2.67], [-5.036, -3.777, -2.67], [-5.036, -1.259, -2.67], [-2.518, -1.259, -2.67], [-3.777, -1.259, -1.78], [-1.259, -1.259, -1.78], [-3.777, -3.777, -1.78], [-6.294, -3.777, -1.78], [-6.294, -5.036, -0.89], [-3.777, -5.036, -0.89], [-3.777, -2.518, -0.89], [-1.259, -2.518, -0.89], [-2.518, -2.518, 0.0], [-5.036, -2.518, 0.0], [-2.518, -5.036, 0.0], [-2.518, 0.0, 0.0], [-2.518, -1.259, 0.89], [-5.036, -1.259, 0.89], [-2.518, -3.777, 0.89], [-5.036, -3.777, 0.89], [-6.294, -3.777, 1.78], [-3.777, -3.777, 1.78], [-3.777, -1.259, 1.78], [-1.259, -1.259, 1.78], [-1.259, -2.518, 2.67], [-3.777, -2.518, 2.67], [-3.777, 0.0, 2.67], [-1.259, 0.0, 2.67], [-5.036, -5.036, 3.561], [-2.518, -5.036, 3.561], [-2.518, -2.518, 3.561], [-5.036, -2.518, 3.561], [-2.521, -3.764, 4.445], [-5.036, -3.762, 4.448], [-2.52, -1.272, 4.446], [-5.035, -1.273, 4.449], [-1.261, -1.271, 5.337], [-6.297, -3.761, 5.333], [-3.778, -3.76, 5.341], [-3.776, -1.276, 5.338], [-1.259, 0.004, 6.176], [-3.78, -0.002, 6.17], [-6.294, -2.519, 6.279], [-3.778, -2.517, 6.295], [-2.522, 0.003, 7.02], [-5.035, -0.001, 7.021], [-5.054, -2.523, 7.212], [-2.5, -2.515, 7.214], [-5.048, -3.877, 8.03], [-2.509, -3.874, 8.026], [-5.047, -1.165, 8.02], [-2.504, -1.159, 8.025], [-3.775, -4.169, 8.8], [-3.779, -0.857, 8.791], [-1.251, -0.739, 8.85], [-6.297, -4.297, 8.868], [-3.828, -2.528, 10.457], [-1.384, -1.117, 10.953], [-6.278, -3.971, 11.016], [-3.685, -3.954, 12.737], [-2.878, -1.244, 13.273], [-6.182, -3.524, 13.847], [-0.372, -0.834, 14.685], [-3.683, -3.064, 15.494], [-2.873, -0.305, 16.181], [-6.24, -2.67, 16.885], [-2.872, -5.033, 17.59], [-3.681, -2.274, 18.273], [-5.405, -4.498, 19.084], [-1.143, -1.811, 19.919]]}, "structure_relaxed_in_r2scan": {"lattice_angstrom": [[-5.035, 0.0, 0.0], [-2.518, -5.035, 0.0], [-1.281, 2.364, 34.573]], "species": ["Au", "Au", "Au", "Au", "Sn", "C", "C", "C", "C", "C", "C", "C", "C", "C", "C", "C", "C", "C", "C", "C", "C", "C", "C", "C", "C", "C", "C", "C", "C", "C", "C", "C", "C", "C", "C", "C", "C", "C", "C", "C", "C", "C", "C", "C", "C", "C", "C", "C", "C", "C", "C", "C", "C", "C", "C", "C", "C", "C", "C", "C", "C", "C", "C", "C", "C", "C", "C", "C", "C", "C", "C", "C", "C", "C", "C", "C", "C", "C", "C", "C", "C", "C", "C", "C", "C", "C", "C", "C", "C", "C", "C", "C", "C", "Sn", "Au", "Au", "Au", "Au", "Au", "Sn", "Au", "Au", "Au", "Au", "Au", "Sn", "Au"], "cartesian_positions_angstrom": [[-4.503, -1.214, -13.838], [-2.718, -3.573, -13.65], [-5.096, -3.543, -11.928], [-2.495, -1.37, -11.859], [-0.037, 0.009, -11.289], [-5.041, -3.26, -9.764], [-2.506, -1.759, -9.746], [-2.522, -3.383, -9.687], [-5.034, -1.645, -9.68], [-6.284, -3.68, -8.92], [-3.792, -3.683, -8.92], [-1.269, -1.344, -8.911], [-3.76, -1.349, -8.916], [-3.759, 0.003, -8.104], [-1.278, 0.003, -8.103], [-1.255, -2.514, -7.914], [-3.776, -2.518, -7.917], [-0.002, 0.001, -7.186], [-2.517, 0.004, -7.172], [-2.518, -2.524, -7.069], [-5.032, -2.511, -7.068], [-2.52, -3.794, -6.229], [-5.036, -1.24, -6.23], [-5.033, -3.787, -6.229], [-2.518, -1.244, -6.231], [-3.778, -3.79, -5.338], [-6.293, -3.792, -5.343], [-1.26, -1.243, -5.34], [-3.777, -1.24, -5.341], [-3.776, -2.514, -4.456], [-6.294, -2.519, -4.455], [-3.776, -5.035, -4.443], [-3.776, 0.002, -4.443], [-2.518, -5.036, -3.561], [-5.036, -5.036, -3.561], [-5.036, -2.518, -3.561], [-2.518, -2.518, -3.561], [-2.518, -3.777, -2.67], [-5.036, -3.777, -2.67], [-5.036, -1.259, -2.67], [-2.518, -1.259, -2.67], [-3.777, -1.259, -1.78], [-1.259, -1.259, -1.78], [-3.777, -3.777, -1.78], [-6.294, -3.777, -1.78], [-6.294, -5.036, -0.89], [-3.777, -5.036, -0.89], [-3.777, -2.518, -0.89], [-1.259, -2.518, -0.89], [-2.518, -2.518, 0.0], [-5.036, -2.518, 0.0], [-2.518, -5.036, 0.0], [-2.518, 0.0, 0.0], [-2.518, -1.259, 0.89], [-5.036, -1.259, 0.89], [-2.518, -3.777, 0.89], [-5.036, -3.777, 0.89], [-6.294, -3.777, 1.78], [-3.777, -3.777, 1.78], [-3.777, -1.259, 1.78], [-1.259, -1.259, 1.78], [-1.259, -2.518, 2.67], [-3.777, -2.518, 2.67], [-3.777, 0.0, 2.67], [-1.259, 0.0, 2.67], [-5.036, -5.036, 3.561], [-2.518, -5.036, 3.561], [-2.518, -2.518, 3.561], [-5.036, -2.518, 3.561], [-2.518, -3.764, 4.451], [-5.032, -3.763, 4.454], [-2.513, -1.273, 4.45], [-5.033, -1.274, 4.453], [-1.257, -1.28, 5.34], [-6.294, -3.761, 5.338], [-3.773, -3.768, 5.345], [-3.772, -1.274, 5.34], [-1.254, -0.004, 6.178], [-3.772, -0.003, 6.176], [-6.292, -2.521, 6.288], [-3.774, -2.522, 6.292], [-2.516, 0.001, 7.025], [-5.029, -0.0, 7.025], [-5.048, -2.522, 7.214], [-2.5, -2.52, 7.219], [-5.05, -3.872, 8.031], [-2.499, -3.872, 8.032], [-5.04, -1.172, 8.022], [-2.5, -1.17, 8.027], [-3.774, -4.164, 8.795], [-3.773, -0.876, 8.796], [-1.248, -0.751, 8.845], [-6.291, -4.296, 8.88], [-3.826, -2.536, 10.418], [-1.286, -1.146, 10.945], [-6.293, -4.01, 11.043], [-3.754, -4.007, 12.74], [-2.983, -1.322, 13.129], [-6.252, -3.717, 13.951], [-0.469, -1.001, 14.543], [-3.663, -2.995, 15.456], [-2.628, -0.294, 16.243], [-6.183, -2.676, 16.86], [-2.616, -5.04, 17.52], [-3.676, -2.367, 18.206], [-5.741, -4.034, 19.401], [-1.475, -1.369, 19.704]]}}], "run_times": ["structure search with the learned potential PET-MAD (107 atoms): 658 s on 16 vCPUs (Intel Xeon).", "r²SCAN relaxation in our DFT code (107 atoms): 280 s on 16 vCPUs (AMD EPYC).", "r²SCAN single point in our DFT code (107 atoms): 168 s on 16 vCPUs (AMD EPYC)."]}